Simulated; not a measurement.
{"formula": "C24H14O4", "space_group": "P-1", "property": "relaxed structure and formation energy", "method": {"name": "r²SCAN+rVV10", "program": "dft", "known_error": "On molecular and organic crystals with hydrogen in our tests, none with a Hubbard U, it put 14 formation energies 0.1 eV per atom below their measured enthalpies, and made volumes 5% too small, on average. Its competing phases and elements may have used any of our builds. Put on one zero, their energies agreed within 0.13 meV per atom in nine of ten, but about one magnetic run in fifty ended in another state."}, "notes": ["The hull is built from a list of measured and predicted phases of these elements, in the same method. Most of those were relaxed by a learned potential and then loosely by DFT, which in a few left the potential's cell as it was.", "The formation energy leaves out zero-point energy, which matters with so much hydrogen.", "The cohesive energy is relative to free atoms, and not to free molecules.", "An organic compound can lie far above the hull and still keep, since its bonds change only over high barriers.", "The groups are judged by their atoms' distances, and leave out bonds to metals.", "A label such as C1 counts that element's sites, in the structure's order.", "The formation energy is relative to graphite, H₂ molecules and O₂ molecules.", "Our list of phases has no other structure of this formula, so none was compared.", "In a crystal of molecules, the gap in r²SCAN+rVV10 was typically 35 to 45% narrower than by G₀W₀ in our tests."], "structure": {"cell": {"a": 7.331, "b": 7.802, "c": 8.336, "alpha": 82.92, "beta": 76.87, "gamma": 59.92}, "sites": [["C", "2i", 0.0502, 0.3172, 0.446], ["C", "2i", 0.1398, 0.515, 0.5815], ["C", "2i", 0.1881, 0.3322, 0.5264], ["C", "2i", 0.2144, 0.6417, 0.1239], ["C", "2i", 0.224, 0.7971, 0.1798], ["C", "2i", 0.2401, 0.477, 0.8634], ["C", "2i", 0.2399, 0.6267, 0.9551], ["C", "2i", 0.2619, 0.9318, 0.0696], ["C", "2i", 0.2729, 0.7638, 0.8458], ["C", "2i", 0.2842, 0.5248, 0.678], ["C", "2i", 0.2862, 0.9174, 0.9009], ["C", "2i", 0.2839, 0.7208, 0.6762], ["H", "2i", 0.0914, 0.1725, 0.407], ["H", "2i", 0.1861, 0.5366, 0.2086], ["H", "2i", 0.2021, 0.8148, 0.311], ["H", "2i", 0.2702, 0.0512, 0.1158], ["H", "2i", 0.335, 0.2002, 0.5463], ["H", "2i", 0.3096, 0.0249, 0.8167], ["H", "2i", 0.451, 0.4111, 0.6315], ["O", "2i", 0.2171, 0.3371, 0.9199], ["O", "2i", 0.2913, 0.8236, 0.555]], "relaxed_in": "r²SCAN+rVV10", "before_relaxation": {"source": "a measured one from the Crystallography Open Database", "space_group": "P-1", "cell": {"a": 7.504, "b": 7.878, "c": 8.384, "alpha": 83.86, "beta": 79.85, "gamma": 61.88}, "sites": [["C", "2i", 0.0418, 0.3265, 0.4434], ["C", "2i", 0.1388, 0.5144, 0.5841], ["C", "2i", 0.1801, 0.3395, 0.5258], ["C", "2i", 0.2175, 0.6505, 0.1218], ["C", "2i", 0.2266, 0.8044, 0.1771], ["C", "2i", 0.2411, 0.4822, 0.8649], ["C", "2i", 0.2427, 0.6308, 0.9557], ["C", "2i", 0.2607, 0.9363, 0.0681], ["C", "2i", 0.2722, 0.7653, 0.8488], ["C", "2i", 0.2829, 0.5251, 0.6817], ["C", "2i", 0.2835, 0.919, 0.9034], ["C", "2i", 0.287, 0.7164, 0.6812], ["H", "2i", 0.0716, 0.2077, 0.4059], ["H", "2i", 0.195, 0.5621, 0.194], ["H", "2i", 0.2099, 0.8204, 0.288], ["H", "2i", 0.2681, 0.0383, 0.1077], ["H", "2i", 0.301, 0.2303, 0.5419], ["H", "2i", 0.3059, 0.0075, 0.8313], ["H", "2i", 0.4211, 0.4281, 0.641], ["O", "2i", 0.2174, 0.345, 0.9214], ["O", "2i", 0.3021, 0.812, 0.5598]]}}, "values": {"formation_energy_eV_per_atom": -0.122, "energy_above_hull_meV_per_atom": 229, "cohesive_energy_eV_per_atom": 5.58, "band_gap_eV": 2.43, "gap_is_direct": false, "least_direct_gap_eV": 2.49, "density_g_per_cm3": 1.51, "volume_Å3_per_atom": 9.57, "magnetic_order": "none", "covalent_groups_of_non_metals_per_formula_unit": {"C24H14O4": 1}, "dimensions_of_bonding": 0, "is_polar": false, "nearest_neighbours_Å": {"C–H": 1.08, "C–O": 1.21, "C–C": 1.39}, "neighbours": {"C1, C3, C4, C5, C8 and C11": "1 H at 1.08 Å and 2 C at 1.39 to 1.40 Å (C–C–C 117 to 121°)", "C2, C7 and C9": "3 C at 1.39 to 1.50 Å", "C6 and C12": "1 O at 1.21 to 1.22 Å and 2 C at 1.47 to 1.54 Å", "C10": "1 H at 1.10 Å and 3 C (1 at 1.50, 1 at 1.53 and 1 at 1.54 Å)", "H1, H2, H3, H4, H5, H6 and H7": "1 C at 1.08 to 1.10 Å", "O1 and O2": "1 C at 1.21 to 1.22 Å"}, "lowest_mixture_of_other_formulas": [{"formula": "C", "share_of_atoms": 0.536}, {"formula": "H2O", "space_group": "R-3", "share_of_atoms": 0.286, "formation_energy_eV_per_atom": -1.067, "structure_is_from": "the Materials Project"}, {"formula": "CH4", "space_group": "I-43m", "share_of_atoms": 0.179, "formation_energy_eV_per_atom": -0.258, "structure_is_from": "the Materials Project"}], "energy_above_that_mixture_meV_per_atom": 229}, "measured": ["Measured at an unlisted temperature: a = 7.504 Å, b = 7.878 Å, c = 8.384 Å, α = 83.86°, β = 79.85° and γ = 61.88° (Urbanczyk-Lipkowska et al., CrystEngComm, 2011; COD 7205627). The relaxed volume is 6.6% smaller. In the measured cell, the relaxed fractional coordinates put every atom but H within 0.10 Å of its measured place, and every H within 0.26 Å. A measured place of H is often rough, above all where it was found with X-rays, which hardly see H and put it too near the atom that it is bonded to.", "Measured: volume 10.24 Å³/atom (296 K, diffraction)."], "notes_on_the_results": {"notes": ["DFT reaches this structure both by itself and after a learned potential has taken the relaxation's first steps. No distortion of lower symmetry was looked for, except any that an order of spins or orbitals brings, so the crystal may be unstable against one.", "Its volume ends 7% smaller than in the measured structure from which it began. The calculation leaves out thermal and zero-point expansion.", "The strongest bonds, judged by their lengths, form separate C₂₄H₁₄O₄ groups, and the shortest contact between those is H–O at 2.29 Å. Between atoms other than H it is O–O at 3.03 Å.", "No moments survive from a start with parallel spins.", "The band gap is indirect, from Γ to a point near k = (0.06, 0.41, −0.39). The least direct gap lies at a point near k = (0.03, 0.39, −0.4). Here k is in the reciprocal axes of the conventional cell."]}, "run_times": {"relaxation_and_ground_state": ["The learned potential PET-MAD, first guess at the structure, which DFT may not use (42 atoms): 35 s on 4 vCPUs (AMD EPYC).", "r²SCAN+rVV10 single point, 2 runs (42 atoms, 3×3×3 k-mesh, spin-polarised): 6 to 11 s each on 16 vCPUs.", "r²SCAN+rVV10 relaxation, 5 runs (42 atoms): from 6 s (18 k-points, 7 steps) to 22 s (120 k-points, 2 steps) on 16 vCPUs, summing to 63 s.", "r²SCAN+rVV10 single point with band energies, 3 runs (42 atoms, 36 k-points): from 17 s (bands at 15 k-points) to 22 s (bands at 117 k-points) on 16 vCPUs (Intel Xeon), summing to 59 s.", "Together these used 39 vCPU-minutes."]}}